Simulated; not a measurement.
{"formula": "Sr4PdAg", "space_group": "C2/c", "property": "electric field gradients and quadrupole couplings", "method": {"name": "r²SCAN", "program": "our DFT code", "known_error": "In our tests on 74 crystals, 83 quadrupole couplings of various elements lay typically 10% from the measured ones, and within 25% four times in five, though small ones can be far off."}, "notes": ["The gradients are for atoms at rest. Vzz is the tensor's principal value of largest size. A coupling is the size of eQVzz/h, for the isotope's tabulated quadrupole moment Q (Stone, IAEA, INDC(NDS)-0833, 2021). A site's number counts its element's sites in the structure's order.", "The gradient at Pd is what is left of large parts that cancel. In our repeats of gradients over 0.3 × 10²¹ V/m² that passed our other checks, our DFT code's and VASP's sizes differed by over a quarter at 3 of 36 sites of Pd and 12 of 55 of Pt."], "caution": "Some of these results are doubtful; see the notes after them.", "values": {"sites": {"Sr1": {"Vzz_1e21_V_per_m2": -1.87, "asymmetry": 0.5, "isotope": "87Sr", "quadrupole_coupling_size_MHz": 13.8, "highest_NQR_line_MHz": 2.25}, "Sr2": {"Vzz_1e21_V_per_m2": 4.42, "asymmetry": 0.84, "isotope": "87Sr", "quadrupole_coupling_size_MHz": 32.6, "highest_NQR_line_MHz": 5.11}, "Pd": {"Vzz_1e21_V_per_m2": 4.2, "asymmetry": 0.81, "Vzz_axis": "at 38° to its shortest bond (to Sr)", "isotope": "105Pd", "quadrupole_coupling_size_MHz": 67.0, "highest_NQR_line_MHz": 18.3}, "Ag": {"Vzz_1e21_V_per_m2": 3.79, "asymmetry": 0.23}}}, "structure": {"cell": {"a": 10.141, "b": 14.776, "c": 7.28, "beta": 125.42}, "sites": [["Sr", "8f", 0.1235, 0.176, 0.0974], ["Sr", "8f", 0.2073, 0.4414, 0.2678], ["Pd", "4e", 0, 0.0023, 0.25], ["Ag", "4e", 0, 0.635, 0.25]], "relaxed_in": "r²SCAN", "starting_structure": "a calculated one from the Alexandria database"}, "ground_state": {"method": "r²SCAN", "program": "our DFT code", "energy_above_hull_meV_per_atom": 36, "magnetic_order": "none"}, "notes_on_the_results": {"notes": ["By Löwdin's projections, Pd's d orbitals hold 9.47 electrons, and dxy + dx²−y² − (dxz + dyz)/2 − dz² is +0.02, with z along the axis of Vzz. These counts move charge from anions to cations, so they compare only between sites with like neighbours, and to about 0.03 electron. A positive imbalance makes Vzz more positive, but uneven p orbitals, which aren't counted, often outweigh it.", "At Sr1, Sr2 and Ag, a coarser mesh of k-points may change the gradient by up to a quarter, or by 0.04 × 10²¹ V/m² where it is small.", "Where the asymmetry is near 1, Vzz's sign and axis say little."]}, "run_times": {"this_property": ["Our DFT code, r²SCAN single point with electric field gradients, 2 runs (12 atoms): 21 s (224 k-points) and 36 s (441 k-points) on 16 vCPUs (Intel Xeon).", "Our DFT code, r²SCAN single point (12 atoms, 224 k-points): 30 s on 16 vCPUs (Intel Xeon).", "Together these used 23 vCPU-minutes."]}}